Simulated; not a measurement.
{"formula": "CaTiIr2Ge", "space_group": "I-4m2", "property": "orbital make-up of the electronic states", "method": {"name": "r²SCAN, with Löwdin's projections of the states", "program": "our DFT code", "known_error": "In our tests on 61 crystals, our DFT code and VASP agreed within 0.05 eV on a centre and 1 point on a share nine times in ten, but another choice of orbitals often changes a share by 10 to 60% of itself, and typically moves a centre by 0.1 eV, or by 0.3 for an early metal's d and 0.7 for a metal's p."}, "notes": ["Our DFT code projects the states on free atoms' orbitals, made orthogonal by Löwdin's method, and our own script averages over energy, so counts and shares are approximate.", "A shell's centre is the mean energy of the middle 80% of its filled states, over all its element's atoms, and its marks are the means around their 10% and 90% points. Its count includes its share of the bonds, so a formally empty shell has one too.", "Energies are from the Fermi level, and states are counted down to −12 eV, or −17 for Ti 3d, Ge 4s and Ge 4p. A shell may have gaps between its marks, so its centre is a mean and needn't be a level. Weight in a distant band can pull a mark far out, and the centre too.", "Densities of states are of both spins, and are converged to about 5%, except beside narrow peaks and in dips. Those at the Fermi level are averaged over about 0.1 eV, so beside a steep edge they take in its tail.", "The rest of the states lies in shells that aren't named, such as most elements' outer s, or in no orbital, as between the atoms. Most metals' empty p shells aren't projected on, so their neighbours' counts and shares take in part of that weight.", "The empty d shell of Ca is projected on for the shares, and not for the counts.", "The d shell of Ca is wide enough to take in part of the neighbours' states, so its weight at the Fermi level can be too high.", "These states are calculated without spin–orbit coupling, which would split Ir 5d."], "structure": {"cell": {"a": 4.053, "c": 11.252}, "sites": [["Ca", "2a", 0, 0, 0], ["Ti", "2c", 0, 0.5, 0.25], ["Ir", "4e", 0, 0, 0.3851], ["Ge", "2d", 0, 0.5, 0.75]], "relaxed_in": "r²SCAN", "starting_structure": "a calculated one from the Open Quantum Materials Database"}, "values": {"filled_shells": {"Ti 3d": {"electrons_per_atom": 2.8, "centre_eV": -2.55, "lower_mark_eV": -4.9, "upper_mark_eV": -0.4}, "Ir 5d": {"electrons_per_atom": 8.2, "centre_eV": -3.12, "lower_mark_eV": -4.7, "upper_mark_eV": -1.7}, "Ge 4s": {"electrons_per_atom": 1.5, "centre_eV": -9.56, "lower_mark_eV": -10.6, "upper_mark_eV": -3.5}, "Ge 4p": {"electrons_per_atom": 3.0, "centre_eV": -4.21, "lower_mark_eV": -6.0, "upper_mark_eV": -1.0}}, "states_at_the_fermi_level_per_eV_per_atom": 0.65, "mean_states_per_eV_per_atom_in_ranges_from_the_fermi_level": {"−1.5 to 0 eV": 0.48, "−0.3 to 0 eV": 0.61, "0 to 0.3 eV": 0.66, "0 to 1.5 eV": 0.58}, "shares_at_the_fermi_level_percent": {"Ti 3d": 27, "Ir 5d": 23, "Ge 4p": 15, "Ca 3d": 14, "Ge 4s": 2, "the rest": 19}, "states_at_the_fermi_level_per_eV_per_atom_of_its_element": {"Ca 3d": 0.46, "Ti 3d": 0.87, "Ir 5d": 0.38, "Ge 4s": 0.053, "Ge 4p": 0.5}}, "ground_state": {"method": "r²SCAN", "program": "our DFT code", "energy_above_hull_meV_per_atom": 85, "magnetic_order": "none"}, "notes_on_the_results": {"notes": ["Within 1.5 eV of the Fermi level the density of states, per eV and atom and averaged over about 0.1 eV, is highest (0.91) at +0.40 eV. It stays above half of that from −0.58 to +0.78 eV. Within 1.5 eV of the Fermi level it is lowest (0.23) at −0.80 eV."]}, "run_times": {"this_property": ["Our DFT code, r²SCAN single point with density of states, 2 runs (5 atoms, 9×9×9 k-mesh, 17×17×17 k-mesh for the density of states): 67 s each on 4 vCPUs (AMD EPYC).", "Of these, the runs added for the analysis of the shells (methods run: r²SCAN) used 4.5 vCPU-minutes.", "Of these, the runs added for the analysis of the Fermi level (methods run: r²SCAN) used 4.5 vCPU-minutes.", "A calculation may also rest on runs that weren't added for it."]}}